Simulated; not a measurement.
{"film": "amorphous In–Ga–Zn oxide (In:Ga:Zn = 5:1:6)", "defect": "a proton", "series": "Protons in whole cells of amorphous In–Ga–Zn oxides, from film to film", "method": "Plane-wave PAW DFT in our DFT code, at the one k-point (¼, ¼, ¼) and at the film's own fixed lattice. r²SCAN found the structures, with the middle of a smooth cutoff at 330 eV in the searches and then at 540 eV. HSE06, DD-PBE0 and HISS are single points at those structures, at 510 eV. DD-PBE0 has 1/ε∞ = 0.256 of exact exchange, by the film's calculated ε∞, and HISS is a double range-separated hybrid. An even number of electrons was relaxed without spin, and then tested for a lower magnetic state in r²SCAN, but not in the hybrids. \"HSE06, relaxed\" has each structure converged again in HSE06. The search alone was at the k-point (½, ½, ½). A site is named by the metals about its O in the perfect film. The proton was relaxed from three starts on every O, and from more on the lower ones, with no anneal of the film. The hydride was relaxed in holes throughout the cell, and again about the lowest. A minimum or a hop wasn't kept if its atoms that move over 0.5 Å are 20 or more, and form a chain across the cell, and so join their own images. A glass can relax for good when it's disturbed. So at low or limiting minima the defect was undone and the film relaxed, and any gain of over 0.05 eV was added back there, and at each minimum that is nearer to that film than to the first. That test can miss a gain, so a low site may still owe some of its depth to one. It can also find a gain that a form hadn't taken, which puts that form too high. At −1, H was also searched throughout the cell as a hydroxyl beside two electrons that metals trap, mostly by drawing two metals together as the O between them made way. That search was at (¼, ¼, ¼), and passed over any form whose undoing left the glass itself lower. Each such form has its own correction for images. It had no hops, so how fast it arises is unknown. The table's energies are r²SCAN single points at 540 eV on the search's structures. An O's lowest minimum may also be one that the search for hops came upon, and the low sites were searched hardest. The cell's lowest were relaxed again at 540 eV. A linear fit of ours, of the hybrids' energies to interatomic distances, then picked any further minima of charge +1 that a hybrid might put under the lowest, and up to three of those were converged too. One was passed over if it lay in another relaxed film, or if its own or a neighbour's undoing showed a gain in r²SCAN, or by that fit one of over half its depth in a hybrid. No value is the fit's. A formation energy has the Fermi level at the same method's conduction edge, with the atoms at rest, counts O from ½O₂ and H from ½H₂, and has Kumagai and Oba's correction for a charge's images, as the mean over the cell's converged structures at that charge. The level is the Fermi level at which the lowest forms that were found at the two charges tie, wherever they lie in the cell. It's counted from that edge, so one in the gap is negative. Lengths, charges and harmonic wavenumbers are r²SCAN's. In, Ga and Zn count as bonded to O within 2.65, 2.35 and 2.5 Å, and to H within 2.45, 2.2 and 2.25. A bond to O is broken or made if it passes that by 0.15 Å on both sides.", "film's_making": "The film is modelled by 7 cubic, periodic and stoichiometric cells of 162 atoms, with no surface and no hydrogen of their own. A learned potential cooled each from a melt, at 10 K/ps from 1,900 to 700 K, at no pressure. 1 more of this film's cells was dropped for beginning to crystallise. r²SCAN relaxed the cells to zero pressure, though a cube keeps a shear stress of about 1 GPa, and aged them: it put a vacancy (neutral, and +2) or a proton at each O, or a hydride beside each metal atom, relaxed, undid that and relaxed again, and kept any form that was over 0.04 eV lower with no O–O or metal–metal bond. A wider search can still find lower ones. A sputtered or ALD film isn't made so, and its structure may differ.", "known_errors": "In six cells of different compositions, r²SCAN's search for the proton went on with more starts at every O and about 70% more hops, which lowered the lowest site in one, by 0.06 eV. An anneal by a learned potential, of 32 ps at up to 900 K, then led to a deeper site in two, by 0.12 and 0.18 eV (9 and 15% of the long-range barrier), or in all six, by up to 0.5, if changes that span the cell count. None of those cells was of lowered density. Some of a site's depth in a hybrid may be a gain of the film's that r²SCAN lacks. The remaining tests were of defects at single sites in such films. Forms in five compositions were relaxed again in cells eight times as large, in r²SCAN at the lower cutoff and with no new search. Some bare vacancies then gave their electrons to the band, and fell by 0.4 to 1.5 eV (30% of r²SCAN's gap or more), so the small cell can hold forms that a film wouldn't. They were all three neutral ones whose filled level lay within 0.3 eV of the conduction edge, three of 13 from there to 0.7, and seven of nine at +1 within 0.6, but none of 13 deeper forms. With electrons kept at the defect, 39 levels moved by 0.05 eV (root mean square; 4% of that gap), and 81 formation energies by 0.06, but 20 others, in which more than five atoms move over 0.5 Å, by 0.18 (15%). At the same structures, 16 r²SCAN levels differed in VASP by 0.04 eV, and 40 formation energies by 0.07 (root mean squares; 3 and 5% of the gap). From each method's conduction edge, 29 levels lay on average 0.57 eV higher in r²SCAN than in the RPA with G₀W₀'s edge, and 0.40 higher in HSE06 (19 and 14% of G₀W₀'s gap). DD-PBE0's and HISS's differed from the RPA's by 2 and 5% of it (root mean squares), though their gaps are 17% wider. Those tests were made before the hydroxyl was searched at −1. With about twice the starts its energy stayed within 0.05 eV at 17 of 24 sites, fell at six, by up to 0.3 eV (about 25% of r²SCAN's gap), and rose at one, by 0.4. A site then also starts from the whole cell's other minima, which lowered about one in eight, by a median of 0.3 eV and up to 1.2. Others may be missed by as much. In cells eight times as large, 20 forms with two electrons trapped beside one H were relaxed again too. Five of the nine whose filled level lay over r²SCAN's conduction edge or within 0.3 eV of it gave them to the band, but none of 11 deeper ones. With their electrons kept, their levels moved by 0.05 eV (root mean square; 3% of r²SCAN's gap). With the hydroxyl, 13 r²SCAN levels differed in VASP by 0.02 eV (2% of the gap), and 11 lay on average 0.57 eV over the RPA's, HSE06's 0.36 over, DD-PBE0's 0.04 under and HISS's 0.06 over (19, 12, 1 and 2% of G₀W₀'s gap). The correction for images puts its whole charge at the H, which by a model of two point charges lowers its level by about 0.02 eV.", "lab_check": "We found no measured thermodynamic level or formation energy of this defect in an amorphous film, so those and their trends with composition are unchecked. r²SCAN and HSE06 make H a shallow donor in crystalline ZnO, In₂O₃ and β-Ga₂O₃, as H or muonium is observed to be, while DD-PBE0 and HISS put its (+1/−1) level 0.3 eV under β-Ga₂O₃'s conduction edge. In dense amorphous InGaZnO₄ each method makes the lowest H⁺ stabler than the lowest H⁻ up to the conduction edge, in all eight cells, and in HSE06 no neutral atom was stable at any of 58 sites, as measured carriers and muons imply. A hydroxyl beside two trapped electrons, which was searched after that check, is stabler than the cell's lowest H⁺ at the edge in one of them in DD-PBE0 and HISS, and in none in r²SCAN or HSE06. With no bar set, H⁻'s filled level there (at the 50 or so sites where it stood out from the valence band) was on average 27% shallower in HSE06 than a measured state that grows with H but may be OH's, and 3 to 6% deeper in HISS and DD-PBE0. Five of hydrogen's harmonic wavenumbers in crystalline ZnO and In₂O₃ were 5.3% from measured ones in r²SCAN (root mean square, with the stretches' anharmonicity taken out), which just misses our bar of 5%. HSE06's gap of amorphous InGaZnO₄ is 21% under measured ones, and DD-PBE0's and HISS's are 8 to 9% over.", "cell": {"name": "cell 2", "atoms": "In30 Ga6 Zn36 O90", "side_Å": 12.76, "film's_density_g/cm³": 6.14, "defects_per_cm³": "5e+20"}, "table_in_r²SCAN": {"columns": "the O and its metals; and at its lowest minimum, H's distances to that O and to the next in Å, the furthest move of an atom of the film in Å, and the energy. Energies are in eV, over the table's lowest.", "rows": ["72 In2Zn2 0.973 2.54 1.3 0.61", "73 In3Zn 1.036 1.53 0.5 1.14", "74 InZn3 0.972 2.38 1.1 0.26", "75 InZn3 1.000 1.69 0.5 1.10", "76 In2Zn 0.971 2.41 0.2 0.19", "77 InGaZn2 0.990 1.97 1.6 0.47", "78 In2Zn2 0.990 1.74 0.7 0.64", "79 In2Zn 1.001 1.66 1.2 0.19", "80 In2Zn2 1.037 1.53 0.7 0.44", "81 In3Zn 0.972 2.01 1.3 0.35", "82 InGaZn2 0.996 1.64 0.9 1.27", "83 InGaZn2 0.990 1.79 1.1 0.46", "84 In4 0.973 2.08 1.3 0.19", "85 In3Zn 0.968 2.80 0.7 1.13", "86 InZn3 1.018 1.55 1.1 0.25", "87 Zn4 1.009 1.61 1.1 0.70", "88 In3 0.983 1.92 0.2 0.15", "89 InZn3 0.987 1.80 1.4 0.43", "90 In2Zn 0.974 2.35 0.8 0.36", "91 In3Zn 0.972 2.55 0.8 0.97", "92 InZn3 0.985 2.03 1.5 0.32", "93 InZn3 0.996 1.74 1.2 0.44", "94 In2Zn2 0.977 2.14 0.5 1.32", "95 In2Zn2 1.016 1.51 0.9 0.71", "96 InGaZn 0.984 1.99 0.4 0.24", "97 In3 0.970 2.56 0.3 0.71", "98 In2Zn2 0.990 1.80 0.9 0.52", "99 In2GaZn 0.987 1.79 0.7 0.75", "100 InZn2 0.978 1.95 0.8 0.74", "101 In2GaZn 1.048 1.36 1.5 0.08", "102 In4 0.997 1.74 0.8 0.89", "103 In2GaZn 0.978 1.97 1.4 0.40", "104 In4 0.979 1.95 0.4 1.12", "106 In3Zn 0.992 1.77 0.5 1.11", "107 In3 1.018 1.59 0.4 0.21", "108 In2Zn2 0.976 1.99 0.4 0.95", "109 InGaZn2 0.994 1.72 1.2 0.41", "110 GaZn2 0.980 1.93 1.1 0.67", "111 InZn3 0.979 1.98 1.2 0.26", "112 InZn3 0.988 1.86 0.7 0.58", "113 InZn3 0.988 1.85 0.9 0.70", "114 In2Zn2 0.992 1.81 1.1 1.74", "115 In2Zn2 0.975 1.96 1.3 0.98", "116 InGaZn2 1.015 1.67 1.4 0.61", "117 InZn3 0.978 2.08 0.8 0.99", "118 In2Ga 1.062 1.40 1.4 0.22", "119 In4 0.995 1.85 0.6 1.62", "120 In2Zn2 1.012 1.60 1.2 0.33", "121 InGaZn2 0.994 1.72 0.5 0.93", "122 In2GaZn 0.988 1.82 0.6 1.24", "123 InZn3 0.970 2.24 0.6 0.88", "124 In3Ga 0.988 1.80 0.7 0.33", "125 InGaZn2 1.007 1.73 0.8 1.04", "126 In2GaZn 1.001 1.75 0.7 0.66", "127 In2Zn2 0.970 2.11 0.5 0.26", "128 In3Zn 0.970 2.45 1.2 0.42", "129 InZn3 0.976 2.33 1.2 0.45", "130 In4 1.048 1.46 0.7 1.20", "131 In3Zn 1.017 1.59 0.7 0.81", "132 In2Zn2 1.025 1.66 0.7 0.63", "133 In2Zn2 1.002 1.71 0.7 1.60", "134 Zn4 1.048 1.50 1.0 1.17", "135 Ga2Zn 1.010 1.77 0.3 0.65", "136 In2Zn2 0.981 2.10 0.7 0.39", "137 InGa2 0.974 2.38 0.2 0.99", "138 In2Zn2 0.985 1.79 0.5 0.60", "139 Zn4 0.998 1.73 0.9 0.44", "140 InGaZn 1.031 1.58 1.2 0.69", "141 In2Zn 0.980 1.89 1.6 0.12", "142 In2Zn2 1.014 1.58 0.4 1.13", "143 In2Zn2 0.977 2.10 1.4 0.48", "144 In3Zn 1.047 1.53 0.6 0.81", "145 In3 0.971 2.42 1.5 0.20", "146 In3Zn 0.979 1.96 0.7 0.41", "147 In2Ga 0.996 1.76 1.3 0.45", "148 In2Zn2 0.992 1.74 0.6 0.88", "149 GaZn2 0.996 1.69 1.2 0.17", "150 InZn3 0.983 2.01 0.7 1.13", "151 In2Zn2 0.973 2.07 1.0 0.85", "152 InGaZn2 0.997 1.68 0.7 0.64", "153 In3Zn 0.980 2.02 1.5 0.38", "154 InZn3 1.016 1.64 1.5 0.63", "155 In3 0.976 2.07 0.2 0.83", "156 In2Zn 1.025 1.54 1.1 0.00", "157 InZn2 0.969 2.75 0.3 0.42", "158 Zn4 0.976 2.28 0.8 0.74", "159 In3Zn 0.980 1.80 1.3 0.73", "160 In2Zn2 0.969 1.84 0.5 0.97", "161 InZn3 0.988 1.69 0.9 0.84"], "mean_eV": 0.66, "standard_deviation_eV": 0.37, "mean_by_metals_eV": {"In2Zn": "0.17 at 5 sites", "In3": "0.42 at 5 sites", "InZn3": "0.62 at 15 sites", "In2GaZn": "0.63 at 5 sites", "InGaZn2": "0.73 at 8 sites", "In3Zn": "0.75 at 11 sites", "Zn4": "0.76 at 4 sites", "In2Zn2": "0.80 at 20 sites", "In4": "1.01 at 5 sites"}}, "O_on_which_no_minimum_was_kept": {"GaZn2": 1}, "cell's_gap_eV": {"r²SCAN": 1.1, "HSE06": 2.17, "DD-PBE0": 2.92, "HISS": 3.07, "HSE06, relaxed": 2.24}, "lowest_at_charge_+1": [{"site": "O 156 (In2Zn)", "its_metals_in_the_perfect_film_(and_how_many_O_each_has)": "Zn at 1.91 Å (4 O), In at 2.05 Å (5 O), In at 2.09 Å (5 O)", "hydrogen_is": "a hydroxyl", "hydrogen": [{"nearest_O_Å": 1.025, "next_O_Å": 1.54, "between_those_O_Å": 2.56, "nearest_O's_metals": "Zn at 1.98 Å (4 O), In at 2.11 Å (5 O), In at 2.54 Å (6 O)", "Bader_charge_e": 0.63}], "H's_wavenumbers_cm⁻¹": [2562, 1238, 1133], "film's_change": {"furthest_move": "O by 1.14 Å", "move_over_0.5_Å": "4 O, 2 Zn and 1 In", "bonds_broken": "1 In–O and 5 Zn–O", "bonds_made": "2 In–O and 3 Zn–O"}, "atoms_within_3.5_Å_xyz": "H 0.00 0.00 0.00; O 0.70 0.49 0.57; O -0.86 -0.77 -1.02; Zn 2.01 -0.98 0.77; Zn -0.47 0.67 -2.23; O 1.47 0.97 -1.99; In 0.37 0.55 2.65; Zn -2.71 -0.61 -0.49; O -0.69 2.50 -1.45; In 1.27 2.61 -0.70; O 1.10 -2.78 0.57; In -0.54 -2.87 -0.93; O -0.36 -1.44 2.77; O -3.06 -0.29 1.52", "formation_energy_eV": {"r²SCAN": -1.37, "HSE06": -1.12, "DD-PBE0": -0.8, "HISS": -0.76, "HSE06, relaxed": -1.09}}, {"site": "O 101 (In2GaZn)", "its_metals_in_the_perfect_film_(and_how_many_O_each_has)": "Ga at 1.95 Å (5 O), Zn at 1.98 Å (4 O), In at 2.30 Å (6 O), In at 2.33 Å (7 O)", "hydrogen_is": "a hydroxyl", "hydrogen": [{"nearest_O_Å": 1.048, "next_O_Å": 1.36, "between_those_O_Å": 2.4, "nearest_O's_metals": "Zn at 1.97 Å (4 O), Ga at 2.00 Å (5 O), In at 2.21 Å (6 O)", "Bader_charge_e": 0.64}], "H's_wavenumbers_cm⁻¹": [2132, 1276, 1238], "film's_change": {"furthest_move": "Zn by 1.53 Å", "move_over_0.5_Å": "1 Zn and 2 O", "bonds_broken": "3 In–O and 2 Zn–O", "bonds_made": "1 In–O and 2 Zn–O"}, "atoms_within_3.5_Å_xyz": "H 0.00 0.00 0.00; O -0.77 -0.71 -0.01; O 0.87 1.04 -0.07; Zn -0.43 -1.80 1.60; In -0.64 2.47 0.35; In -0.77 -1.53 -2.07; O 1.27 -0.90 -2.20; In 0.77 1.23 -2.30; Ga -2.73 -0.45 0.23; O -2.60 1.37 0.46; O 1.36 -2.45 1.05; In 2.91 0.86 -0.04; O -1.18 0.46 -2.93; O -2.37 -2.17 1.26", "formation_energy_eV": {"r²SCAN": -1.29, "HSE06": -1.2, "DD-PBE0": -0.89, "HISS": -1.0, "HSE06, relaxed": -1.16}}, {"site": "O 141 (In2Zn)", "its_metals_in_the_perfect_film_(and_how_many_O_each_has)": "Zn at 1.92 Å (4 O), In at 2.09 Å (6 O), In at 2.10 Å (5 O)", "hydrogen_is": "a hydroxyl", "hydrogen": [{"nearest_O_Å": 0.977, "next_O_Å": 1.96, "between_those_O_Å": 2.92, "nearest_O's_metals": "In at 2.16 Å (6 O), In at 2.17 Å (5 O)", "Bader_charge_e": 0.61}], "H's_wavenumbers_cm⁻¹": [3507, 988, 622], "film's_change": {"furthest_move": "Zn by 1.59 Å", "move_over_0.5_Å": "2 Zn and 2 O", "bonds_broken": "2 Zn–O", "bonds_made": "2 Zn–O"}, "atoms_within_3.5_Å_xyz": "H 0.00 0.00 0.00; O 0.16 0.47 0.84; O -0.59 -0.65 -1.75; Zn -0.64 1.18 -2.35; In -1.48 0.81 2.21; In 2.08 1.28 1.45; O 1.15 -2.65 -0.01; Zn -0.74 -2.80 -0.55; Zn 1.00 -1.45 -2.41; O -2.23 1.74 -1.30; O 0.97 2.20 -2.22; O 2.82 -0.76 1.58; O -1.79 -2.67 1.06; Ga 1.83 -2.30 1.69; Zn 3.33 -0.95 -0.37", "formation_energy_eV": {"r²SCAN": -1.23, "HSE06": -1.01, "DD-PBE0": -0.69, "HISS": -0.66, "HSE06, relaxed": -0.96}}], "lowest_H⁻_at_charge_−1,_from_162_starts": [{"hydrogen_is": "H on metal", "hydrogen": [{"nearest_O_Å": 2.65, "its_metals": "Zn at 1.64 Å (3 O), Zn at 1.71 Å (4 O)", "Bader_charge_e": -0.43}], "H's_wavenumbers_cm⁻¹": [1634, 822, 644], "film's_change": {"furthest_move": "O by 1.52 Å", "move_over_0.5_Å": "3 O, 1 Zn and 1 In", "bonds_broken": "2 Zn–O", "bonds_made": "1 In–O, 1 Ga–O and 1 Zn–O"}, "atoms_within_3.5_Å_xyz": "H 0.00 0.00 0.00; Zn 1.27 -0.98 0.37; Zn -0.34 1.54 -0.67; O -1.12 1.99 1.34; Zn -1.35 -2.31 0.22; O 1.91 -1.08 -1.60; O -0.37 0.84 -2.60; O -2.46 -0.91 0.98; O 1.90 1.94 0.74; Zn 0.18 -1.04 -2.64; O 0.28 -2.61 1.23; O -0.95 -2.44 -1.72; In -0.66 0.84 3.02; In -2.97 1.15 0.65; O 0.74 -0.58 3.18; O -2.34 2.08 -1.12", "formation_energy_eV": {"r²SCAN": 0.62, "HSE06": 0.59, "DD-PBE0": 0.27, "HISS": 0.34, "HSE06, relaxed": 0.53}}, {"hydrogen_is": "H on metal", "hydrogen": [{"nearest_O_Å": 2.681, "its_metals": "Zn at 1.66 Å (3 O), Zn at 1.86 Å (4 O), Zn at 2.02 Å (3 O)", "Bader_charge_e": -0.45}], "H's_wavenumbers_cm⁻¹": [1398, 914, 728], "film's_change": {"furthest_move": "O by 1.51 Å", "move_over_0.5_Å": "3 O, 2 Zn and 1 In", "bonds_broken": "5 Zn–O", "bonds_made": "1 In–O, 1 Ga–O and 2 Zn–O"}, "atoms_within_3.5_Å_xyz": "H 0.00 0.00 0.00; Zn 1.62 -0.26 0.30; Zn -0.36 1.70 -0.67; Zn -0.95 -1.76 0.24; O -1.04 2.08 1.34; O -2.38 -0.71 1.04; O 2.02 -0.82 -1.63; O -0.32 0.99 -2.57; O 1.97 1.88 0.66; Zn 0.28 -0.88 -2.65; O -0.84 -2.24 -1.68; O 0.14 -2.88 1.33; O 0.73 -0.54 3.05; In -0.68 0.90 3.05; In -2.94 1.31 0.67; O -2.31 2.25 -1.10; O 2.91 -1.27 1.28", "formation_energy_eV": {"r²SCAN": 0.71, "HSE06": 0.68, "DD-PBE0": 0.36, "HISS": 0.46, "HSE06, relaxed": 0.63}}], "level_(+1/−1)_with_H⁻_alone_at_−1,_from_the_conduction_edge_eV": {"r²SCAN": 1.0, "HSE06": 0.9, "DD-PBE0": 0.58, "HISS": 0.67, "HSE06, relaxed": 0.84}, "methods_agree_on_its_sign": true, "lowest_hydroxyls_beside_two_trapped_electrons_at_charge_−1,_from_405_starts": [{"hydrogen_is": "a hydroxyl", "hydrogen": [{"nearest_O_Å": 0.976, "next_O_Å": 2.04, "between_those_O_Å": 2.95, "nearest_O's_metals": "Zn at 1.94 Å (4 O), In at 2.14 Å (5 O)", "Bader_charge_e": 0.59}], "trapped_electrons": {"of_the_highest_filled_level": "Zn with 3 O has 15% (and gains 0.43 e), Zn with 3 O has 13% (and gains 0.37 e), Zn with 3 O has 13% (and gains 0.35 e)", "closest_of_those_metals": "Zn–Zn at 2.36 Å, against 2.71 in the perfect film"}, "H's_wavenumbers_cm⁻¹": [3535, 1061, 658], "film's_change": {"furthest_move": "O by 2.16 Å", "move_over_0.5_Å": "8 O, 5 Zn and 3 In", "bonds_broken": "2 In–O and 9 Zn–O", "bonds_made": "6 In–O and 4 Zn–O"}, "atoms_within_3.5_Å_xyz": "H 0.00 0.00 0.00; O -0.31 0.26 0.89; O 0.44 -1.37 -1.45; Zn -1.57 -1.19 1.11; O 0.37 1.91 -1.37; In -0.06 2.38 0.83; Ga 2.13 -1.64 -0.76; O 2.88 -0.11 -0.18; In 0.39 0.13 -3.01; O -2.73 -1.39 -0.39; Zn 2.66 0.36 1.71; O 2.04 2.21 1.12; In 2.49 1.77 -1.07; O -0.98 -3.21 0.53", "formation_energy_eV": {"r²SCAN": 0.02, "HSE06": 0.13, "DD-PBE0": -0.19, "HISS": -0.04, "HSE06, relaxed": 0.1}, "notes": ["Here, in r²SCAN, the highest filled level lies over the conduction edge or within 0.3 eV of it, so in a larger cell the band may take its electrons.", "The film doesn't go back once this form is undone, but in r²SCAN stays 0.49 eV over where it began, which could hide a gain of its own."]}, {"hydrogen_is": "a hydroxyl", "hydrogen": [{"nearest_O_Å": 0.971, "next_O_Å": 2.36, "between_those_O_Å": 3.29, "nearest_O's_metals": "Zn at 1.91 Å (4 O), In at 2.14 Å (6 O)", "Bader_charge_e": 0.58}], "trapped_electrons": {"of_the_highest_filled_level": "Zn with 3 O has 15% (and gains 0.43 e), Zn with 3 O has 13% (and gains 0.36 e), Zn with 3 O has 13% (and gains 0.36 e)", "closest_of_those_metals": "Zn–Zn at 2.37 Å, against 2.71 in the perfect film"}, "H's_wavenumbers_cm⁻¹": [3656, 978, 617], "film's_change": {"furthest_move": "O by 2.29 Å", "move_over_0.5_Å": "8 O, 5 Zn and 3 In", "bonds_broken": "2 In–O and 9 Zn–O", "bonds_made": "6 In–O and 5 Zn–O"}, "atoms_within_3.5_Å_xyz": "H 0.00 0.00 0.00; O -0.34 0.42 0.81; Zn -2.09 -0.33 0.94; O 0.41 -1.55 -1.73; O 0.50 1.84 -1.57; In 0.15 2.49 0.60; O 2.87 -0.29 -0.41; Ga 2.10 -1.81 -0.99; O -2.54 -1.57 -0.45; Zn 2.73 0.21 1.49; O 2.21 2.08 0.92; In 0.53 0.01 -3.25; Zn -1.84 -1.71 -2.15; In 2.60 1.63 -1.28", "formation_energy_eV": {"r²SCAN": 0.03, "HSE06": 0.13, "DD-PBE0": -0.2, "HISS": -0.06, "HSE06, relaxed": 0.11}, "notes": ["Here, in r²SCAN, the highest filled level lies over the conduction edge or within 0.3 eV of it, so in a larger cell the band may take its electrons.", "The film doesn't go back once this form is undone, but in r²SCAN stays 0.49 eV over where it began, which could hide a gain of its own."]}, {"hydrogen_is": "a hydroxyl", "hydrogen": [{"nearest_O_Å": 0.98, "next_O_Å": 2.08, "between_those_O_Å": 3.05, "nearest_O's_metals": "Zn at 2.11 Å (4 O), Zn at 2.16 Å (3 O), In at 2.45 Å (6 O)", "Bader_charge_e": 0.59}], "trapped_electrons": {"of_the_highest_filled_level": "In with 4 O has 23% (and gains 0.78 e), Zn with 3 O has 14% (and gains 0.30 e)", "closest_of_those_metals": "In–Zn at 2.55 Å, against 3.30 in the perfect film"}, "H's_wavenumbers_cm⁻¹": [3483, 958, 872], "film's_change": {"furthest_move": "O by 2.14 Å", "move_over_0.5_Å": "10 O, 6 Zn and 2 In", "bonds_broken": "4 In–O and 8 Zn–O", "bonds_made": "4 In–O and 9 Zn–O"}, "atoms_within_3.5_Å_xyz": "H 0.00 0.00 0.00; O -0.53 0.39 0.73; O 1.01 -1.22 -1.36; Zn -2.53 0.19 0.07; Zn 0.08 -0.80 2.42; O 0.87 2.08 -1.33; In 0.43 2.63 0.79; In 0.89 0.29 -2.93; O 2.03 -0.38 2.38; O -1.19 -0.07 -2.94; Ga 2.73 -1.62 -0.90; Zn 0.36 -3.09 -1.40; O -3.07 -1.51 -0.56", "formation_energy_eV": {"r²SCAN": 0.02, "HSE06": -0.09, "DD-PBE0": -0.41, "HISS": -0.24, "HSE06, relaxed": -0.14}, "notes": ["Here, in r²SCAN, the highest filled level lies over the conduction edge or within 0.3 eV of it, so in a larger cell the band may take its electrons.", "The film doesn't go back once this form is undone, but in r²SCAN stays 0.49 eV over where it began, which could hide a gain of its own."]}], "that_level_with_the_lower_of_H⁻_and_a_hydroxyl_beside_two_trapped_electrons_eV": {"r²SCAN": 0.69, "HSE06": 0.56, "DD-PBE0": 0.24, "HISS": 0.38, "HSE06, relaxed": 0.51}, "methods_agree_on_that_one's_sign": true, "note_on_it": "In r²SCAN it rests on a shallow trap, whose electrons the band may take in a larger cell.", "notes": ["In the search, the defect was undone at 101 minima of charge +1, and the film gained under 0.05 eV at each.", "Of the minima that the fit picked, 2 were passed over for a likely gain of the film's, which wasn't added back."], "run_times": ["rough r²SCAN relaxations of a search, in our DFT code, 180 runs (162 to 163 atoms): 114 to 4,604 s each on 4 vCPUs (AMD EPYC, Intel Xeon).", "r²SCAN single points at the search's sites, with the search for lower states, in our DFT code, 4 runs (163 atoms): 2,118 to 2,995 s each on 8 vCPUs (AMD EPYC).", "r²SCAN single points at the search's sites, with the search for lower states, in our DFT code (163 atoms): 11 s on one H100.", "r²SCAN relaxation and single point, in our DFT code, 16 runs (162 to 163 atoms): 149 to 470 s each on 8 vCPUs (AMD EPYC, Intel Xeon).", "single points in HSE06, DD-PBE0, HISS, with the search for lower states, in our DFT code, 15 runs (163 atoms): 42 to 65 s each on one H100.", "HSE06 relaxation and single point, in our DFT code, 5 runs (163 atoms): 23 to 32 s each on one H100.", "single points in HSE06, DD-PBE0, HISS, with the search for lower states, in our DFT code (162 atoms): 48 s on one H200.", "HSE06 relaxation and single point, in our DFT code (162 atoms): 25 s on one H200.", "rough r²SCAN relaxations of a search, in our DFT code (162 atoms): 50 s on 8 vCPUs (AMD EPYC).", "single points in r²SCAN, HSE06, DD-PBE0, HISS, with the search for lower states, in our DFT code (162 atoms): 124 s on one H200.", "single points in HSE06, with the search for lower states, in our DFT code (162 atoms): 35 s on one H200.", "the whole cell's rough r²SCAN force constants, by finite differences, in our DFT code, 12 runs (163 atoms): 6,649 to 16,559 s each on 4 vCPUs (AMD EPYC, Intel Xeon).", "single points in HSE06, DD-PBE0, HISS, with the search for lower states, in our DFT code, 13 runs (163 atoms): 561 to 2,151 s each on 16 vCPUs (AMD EPYC, Intel Xeon).", "HSE06 relaxation and single point, in our DFT code, 7 runs (163 atoms): 381 to 1,410 s each on 16 vCPUs (AMD EPYC, Intel Xeon).", "r²SCAN saddle search and single point, in our DFT code, 16 runs (163 atoms): 167 to 417 s each on 8 vCPUs (AMD EPYC, Intel Xeon).", "HSE06 saddle search and single point, in our DFT code, 5 runs (163 atoms): 730 to 2,669 s each on 16 vCPUs (AMD EPYC, Intel Xeon).", "HSE06 saddle search and single point, in our DFT code, 11 runs (163 atoms): 31 to 58 s each on one H100.", "the whole cell's rough r²SCAN force constants, by finite differences, in our DFT code, 11 runs (163 atoms): 135 to 179 s each on one H100.", "the molecule H₂ in each method, in our DFT code (2 atoms): 73 s on one H200.", "r²SCAN force constants by finite differences, in our DFT code, 12 runs (163 atoms): 139 to 825 s each on 8 vCPUs (AMD EPYC, Intel Xeon)."]}